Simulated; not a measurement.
{"property": "capture of carriers at a defect's level", "host": "α-Al₂O₃", "formula": "Al2O3", "space_group": "R-3c", "defect": "N on a site of O", "symbol": "N_O", "level": "(+2/+1)", "series": ["Capture at the levels of N_O in α-Al₂O₃", "Capture at the (+2/+1) level of N_O in α-Al₂O₃, alone and with a neighbouring defect", "Capture at the (+2/+1) level of defects on a site of O in α-Al₂O₃", "Capture at the (+2/+1) level of N on an anion's site, in several hosts"], "method": "Every value is calculated by DFT, and not measured, in our plane-wave PAW DFT code. Each is under its method's name: the screened hybrid HSE06; DD-r²SCAN, which is r²SCAN with a share of 1/ε∞ = 0.322 of unscreened exact exchange; the middle-range hybrid HISS; or plain r²SCAN, whose gap is too narrow. The cell has 190 sites, on r²SCAN's lattice, with one mean-value k-point and smooth cutoffs centred on 510 eV (HSE06 and HISS) and 540 eV (DD-r²SCAN and r²SCAN). Each charge's start came from a search of many sites, shapes and spins in r²SCAN and HSE06, on an earlier build. HSE06 relaxed those starts. To find two states that a downhill path joins, one charge's structure is then given the other charge and relaxed. Each method relaxed both states at those spins, and followed each along the line through the minima, with closed shells kept unpolarised. Lower electronic states were searched for at both minima's structures, and not at the other points. The points take a looser SCF tolerance than the default, which moved a test's energy by under 0.2 meV. Where the carrier leaves its orbital on the defect, the difference of the two curves is extended as a straight line. Levels have Kumagai and Oba's correction (Phys. Rev. B 89, 195205), and count from that method's own band edges. The ions beyond the cell are added, as a second vibration that a point charge displaces, to the relaxation energies, Huang–Rhys factors, light, barriers and cross-sections. Cross-sections follow Alkauskas, Yan and Van de Walle (Phys. Rev. B 90, 075202), on each method's anharmonic curves. All take HSE06's electron–phonon coupling with the bands within 26 meV of the edge, uncorrected for the cell's charge, and a point charge's Sommerfeld factor at HSE06's harmonic mean mass. That analysis is by our own code. There is no spin–orbit coupling, dispersion term, vibrational entropy or narrowing of the gap by vibrations.", "lab_check": {"result": "This kind missed most of the marks that were set before it was compared with measurements. Only its levels passed. The figures are HSE06's, mostly for Si, Ge and GaN, and no gate oxide or silicon nitride was checked.", "levels": "Passed in HSE06 and DD-r²SCAN, and missed in the other two. 55 of 57 were found, and missed by 0.13 eV on average (10% of the gap), and by up to 0.67. DD-r²SCAN's missed by 0.13, HISS's by 0.18 and r²SCAN's by 0.28. Differences within a host missed by 0.14 eV, which is 90% of their mean size, though those over 0.2 eV had the right sign in 93% of pairs. The only three in oxides (Ga₂O₃ and ZnO) were all about 0.4 eV too shallow (34 to 71% of their depth). HSE06's gaps of GaN and AlN are 8% too narrow, and the other hybrids' 5 to 16% too wide. Oxides' gaps may be further off.", "relaxation_energies": "Missed. 20 were too large by 0.17 eV on average (53% of the measured mean), as an offset and not a factor, and the other hybrids' were larger still. In GaN about 0.07 eV of that comes from how the measured ones are defined. Changes within a host were good to 28%, and those over 0.1 eV had the right sign in 96% of pairs. Ten phonon energies were 37% too low, largely as they leave out the ions beyond the cell.", "light": "Missed. All 16 energies were too low, by 0.45 eV on average (17%; DD-r²SCAN's missed by 12% and HISS's by 11%) and by up to 1.3 in ZnO, though changes over 0.2 eV within a host all had the right sign. Ten widths in GaN were within 11% on average, but their order was unreliable.", "cross_sections": "Missed badly. 30 of 44 got a value. The 16 that release under three times their relaxation energy were off by a median factor of 10, and by up to 10⁵. The other 14 were off by a median factor of about 6,000, and by up to 10¹⁰ or more, nearly all too low, as were all 7 at attractive centres.", "barriers": "Missed. The cross-sections' own had a value for only 11, which missed by 0.02 eV on average, or as much as their size. Of the 16 classical barriers on the curves, 8 were under 0.1 eV, and the rest were 0.12 to 2.3 eV. So a high barrier or a small cross-section here doesn't show that the real capture is slow."}, "known_error": "A random sample, of 69 levels of 25 defects, was repeated in HSE06 in a cell about twice as large, at one k-point. In gaps over 2 eV the levels moved by 0.3% of the gap on average, the relaxation energies by 1.5% of their mean and the barriers by 5% of theirs. In narrower gaps those were 1.3%, 7% and 27%, the last mostly in a few cases. Cross-sections typically moved under twofold, but at worst by over 10⁵ (in Ge). By the later, fuller set of those repeats, about one in nine distances between the minima, and one in seven Huang–Rhys factors, moved by 10% or more. Searching 26 crossings in all coordinates changed their barriers by about 20% of their mean, and lowered 5 by over 0.1 eV. In a small cell, VASP's HSE06 repeated 172 sums of the two relaxation energies to 0.3% of their mean in the wider gaps, and to 0.5% in the narrower. In one more it ended in another electronic state, and was 55% higher. A barrier that rests on an extended curve is rough. Searching 61 defects again, with three times the random moves, found a lower state at 7 of their 183 stable charges (4%).", "definitions": "Q is the mass-weighted distance along the straight line from the higher charge's minimum (x = 0) to the lower's (x = 1). A charge's relaxation energy is its energy at the other's structure above its own minimum. Its phonon energy is from the cell's curvature along Q about that minimum, and its Huang–Rhys factor counts the phonons in its relaxation. A barrier on the curves is the least classical energy at which the two states meet, with the carrier at its band's edge. Tunnelling or a crossing off the line can make a real activation energy far lower, and a repulsive centre's field adds to it. Marcus's is (released − λ)²/4λ, for the mean relaxation energy λ, where the two are within twofold. A capture is inverted if it releases more than the final charge's relaxation energy. Light's energies are vertical ones, between the level and that band's edge. They're given where they lie in the gap and both charges keep the carrier on the defect, and don't show that it glows. A width is at half height, for a Gaussian. It takes one vibration along the line for all those in the cell, and so is narrower than they would give wherever soft and stiff ones both take part. A cross-section is for direct capture by many phonons alone, into one final structure, and is the coefficient over √(3kT/m), with the density-of-states mass. It leaves out capture through excited or hydrogen-like states, other vibrations, Auger capture and light, so a real one can be far larger. The carrier is taken to be in its band, though many oxides trap holes by themselves. A host's atom between the sites, with an empty site beside it, has sometimes just swung aside by about 1 Å, with its bonds whole. A small v is a vacancy.", "notes_with_values_in_HSE06_unless_they_name_another_method": ["Some of these results are doubtful; see the notes after them."], "band_gap_eV": {"HSE06": 8.11, "DD-r²SCAN": 10.15, "HISS": 9.45, "r²SCAN": 7.15}, "level_above_valence_band_eV": {"HSE06": 1.12, "DD-r²SCAN": 2.23, "HISS": 1.76, "r²SCAN": 0.34}, "distance_between_the_minima_u½Å": {"HSE06": 1.73, "DD-r²SCAN": 1.77, "HISS": 1.75, "r²SCAN": 1.72}, "longest_move_of_an_atom_Å": {"HSE06": 0.27, "DD-r²SCAN": 0.28, "HISS": 0.27, "r²SCAN": 0.29}, "part_of_each_relaxation_energy_from_ions_beyond_the_cell_eV": 0.39, "states": [{"charge": 2, "net_spin_μB": 1, "structure_in_HSE06": "One N lies 0.65 Å from a 4-fold site of O, with 1 O at 1.43 Å and 3 Al at 1.96 to 2.11 Å. Of the host's other atoms, these have drawn apart: O–Al from 1.97 to 2.88 Å.", "relaxation_is_a_rough_one_from_an_extended_curve_in": "r²SCAN", "relaxation_energy_eV": {"HSE06": 1.62, "DD-r²SCAN": 1.89, "HISS": 1.89, "r²SCAN": 1.49}, "phonon_energy_meV": {"HSE06": 63, "DD-r²SCAN": 66, "HISS": 66, "r²SCAN": 60}, "Huang_Rhys_factor": {"HSE06": 23.0, "DD-r²SCAN": 26.0, "HISS": 26.0, "r²SCAN": 22.0}}, {"charge": 1, "net_spin_μB": 0, "structure_in_HSE06": "One N lies 0.38 Å from a 4-fold site of O, with 1 O at 1.61 Å and 4 Al at 1.92 to 2.26 Å. Of the host's other atoms, these have drawn apart: O–Al from 1.97 to 2.89 Å.", "relaxation_energy_eV": {"HSE06": 1.83, "DD-r²SCAN": 1.96, "HISS": 1.95, "r²SCAN": 1.75}, "phonon_energy_meV": {"HSE06": 63, "DD-r²SCAN": 65, "HISS": 65, "r²SCAN": 61}, "Huang_Rhys_factor": {"HSE06": 26.0, "DD-r²SCAN": 28.0, "HISS": 28.0, "r²SCAN": 26.0}}], "electron_capture": {"reaction": "N_O(+2) + e⁻ → N_O(+1)", "centre": "attractive", "energy_released_eV": {"HSE06": 6.99, "DD-r²SCAN": 7.92, "HISS": 7.69, "r²SCAN": 6.81}, "barrier_on_the_curves_eV": {"HSE06": "over 2.5", "DD-r²SCAN": "over 2.5", "HISS": "over 2.5", "r²SCAN": "over 2.5"}, "Marcus's_barrier_eV": {"HSE06": "over 2.5", "DD-r²SCAN": "over 2.5", "HISS": "over 2.5", "r²SCAN": "over 2.5"}, "emitted_light_eV": {"HSE06": 5.16, "DD-r²SCAN": 5.95, "HISS": 5.73, "r²SCAN": 5.06}, "its_width_at_0_K_eV": {"HSE06": 0.86, "DD-r²SCAN": 0.89, "HISS": 0.89, "r²SCAN": 0.85}, "absorbed_light_that_frees_the_carrier_eV": {"DD-r²SCAN": 9.81}, "doubts_on_the_cross_section": "In HSE06 the capture releases over three times its relaxation energy, where one vibration gives far too little, and other routes usually take over. An attractive centre often captures much faster through its hydrogen-like states.", "direct_multiphonon_cross_section_at_300_K_cm²": {"HSE06": "under 1e-24", "DD-r²SCAN": "under 1e-24", "HISS": "under 1e-24", "r²SCAN": "under 1e-24"}, "in_HSE06": {"coupling_eV_per_u½Å": 0.018, "coupling_taken_at": "N_O(+1)", "Sommerfeld_factor_at_300_K": 20.0}}, "hole_capture": {"reaction": "N_O(+1) + h⁺ → N_O(+2)", "centre": "repulsive", "energy_released_eV": {"HSE06": 1.12, "DD-r²SCAN": 2.23, "HISS": 1.76, "r²SCAN": 0.34}, "barrier_rests_on_an_extended_curve_in": "DD-r²SCAN and r²SCAN", "barrier_on_the_curves_eV": {"HSE06": 0.05, "DD-r²SCAN": 0.02, "HISS": 0.0}, "Marcus's_barrier_eV": {"HSE06": 0.05, "DD-r²SCAN": 0.01, "HISS": 0.0, "r²SCAN": 0.25}, "emitted_light_eV": {"DD-r²SCAN": 0.34}, "absorbed_light_that_frees_the_carrier_eV": {"HSE06": 2.95, "DD-r²SCAN": 4.2, "HISS": 3.71, "r²SCAN": 2.09}, "direct_multiphonon_cross_section_at_300_K_cm²": {"HSE06": 9.8e-19, "DD-r²SCAN": 2.6e-18, "HISS": 3.2e-18, "r²SCAN": 1.7e-21}, "its_range_among_the_hybrids_in_decades": 0.5, "in_HSE06": {"coupling_eV_per_u½Å": 0.021, "coupling_taken_at": "N_O(+2)", "Sommerfeld_factor_at_300_K": 0.0013, "coefficient_at_300_K_cm³_per_s": 7.8e-12, "cross_section_cm²": {"150 K": 1.2e-19, "450 K": 2.6e-18}, "its_activation_energy_near_300_K_eV": 0.07}}, "agreement_between_methods": {"the_level_lies": {"in the gap's lower half": "HSE06, DD-r²SCAN, HISS and r²SCAN"}, "the_lower_barrier_on_the_curves_is": {"the hole's": "HSE06, DD-r²SCAN, HISS and r²SCAN"}, "the_electron's_capture_is": {"inverted": "HSE06, DD-r²SCAN, HISS and r²SCAN"}, "the_hole's_capture_is": {"not inverted": "HSE06, HISS and r²SCAN", "inverted": "DD-r²SCAN"}, "range_of_λ_among_the_hybrids_as_percent_of_its_mean": 11}, "atoms_in_HSE06": {"orbital_that_takes_the_carrier": "By Löwdin's projections at x = 0.5 and one k-point, which can make like atoms differ, it has 62% on N1 (mostly p), 8% on O2 (mostly p), 6% on O3 (mostly p) and 5% on O1 (mostly p), and 1% on the half of the atoms that is furthest from the defect.", "bonds_and_near_distances_that_change_most_Å_from_+2_to_+1": ["Al4–N1 2.623 → 2.257", "O1–N1 1.432 → 1.606", "Al3–N1 2.111 → 1.972", "Al2–N1 2.063 → 1.959", "Al5–O3 1.899 → 1.827", "Al3–O4 1.856 → 1.926"], "columns": "atom | place at x = 0, in Å from the defect's middle | move to x = 1, in Å | moments at x = 0 and 1, in μB | Bader charges likewise", "nearest_atoms": ["N1 | 0.00 0.00 0.00 | 0.09 0.18 -0.18 | 0.63 0.00 | -0.79 -1.38", "O1 | -0.89 0.09 1.12 | 0.00 0.01 -0.03 | 0.08 0.00 | -1.08 -1.20", "Al1 | -0.53 -1.29 -1.37 | 0.04 0.06 0.03 | 0.02 0.00 | 2.58 2.58", "Al2 | -0.32 1.84 0.87 | 0.01 -0.03 -0.04 | 0.02 0.00 | 2.58 2.58", "Al3 | 2.04 0.21 0.48 | -0.09 -0.03 -0.03 | 0.02 0.00 | 2.58 2.57", "O2 | 1.28 -1.07 1.73 | 0.02 -0.02 0.03 | 0.07 0.00 | -1.68 -1.72", "O3 | -1.86 1.61 -0.52 | -0.09 0.05 0.01 | 0.04 0.00 | -1.70 -1.72", "Al4 | -0.55 1.69 -1.93 | -0.01 -0.08 0.12 | 0.02 0.00 | 2.58 2.58", "O4 | 3.42 0.24 1.73 | -0.01 -0.01 -0.01 | 0.00 0.00 | -1.73 -1.72", "Al5 | -2.86 3.01 -1.34 | -0.01 0.01 0.00 | 0.00 0.00 | 2.59 2.59"]}, "curves_in_HSE06": {"columns": "x | Q in u½Å | the cell's energy in eV above its own minimum, of N_O(+2) | of N_O(+1). Brackets mark a point that the curve leaves out, as one charge's electrons are changing their state there or before it, and a dash one that wasn't obtained.", "points": ["-1.30 | -2.25 | 2.597 | 7.545", "-0.96 | -1.66 | 1.403 | 5.502", "-0.63 | -1.10 | 0.607 | 3.839", "-0.32 | -0.55 | 0.149 | 2.494", "0.00 | 0.00 | 0.000 | 1.433", "0.25 | 0.43 | 0.088 | 0.804", "0.50 | 0.87 | 0.341 | 0.357", "0.75 | 1.30 | 0.736 | 0.089", "1.00 | 1.73 | 1.224 | 0.000", "1.31 | 2.28 | (1.694) | 0.140", "1.65 | 2.86 | – | 0.602", "1.99 | 3.44 | – | 1.406", "2.33 | 4.05 | – | 2.611"]}, "host_crystal": {"primitive_cell_Å": ["-4.7596 0.0000 0.0000", "2.3798 -4.1219 0.0000", "-2.3798 1.3740 4.3321"], "supercell_matrix": [[-2, -3, -1], [0, 2, -1], [3, 0, -1]], "nearest_image_Å": 12.7, "means_over_directions_in_r²SCAN": {"optical_permittivity": 3.1, "static_permittivity": 10.1, "mean_longitudinal_optical_phonon_meV": 108}, "masses_of_one_band_and_valley_in_HSE06": {"electron": {"density_of_states": 0.38, "harmonic_mean": 0.38}, "hole": {"density_of_states": 2.1, "harmonic_mean": 0.9}}}, "notes_on_the_results": {"notes_with_values_in_HSE06_unless_they_name_another_method": ["In the search for starts N_O(+1) had another spin within 0.1 eV, so its spin is undecided.", "In r²SCAN the search's lowest N_O(+1) had a net spin of 2 μB, but that method's values here are at HSE06's spin."]}, "run_times": ["HSE06 relaxation and search for lower electronic states in our DFT code, 2 runs (190 atoms): 19 to 28 s each on one H100.", "HSE06 relaxation and search for lower electronic states in our DFT code (190 atoms): 20 s on one H200.", "HSE06 in our DFT code: both charges' relaxations, the points of both curves, and the searches for lower electronic states (190 atoms): 150 s on one H100.", "HSE06 relaxation of the perfect supercell, and band edges in the primitive cell, in our DFT code (190 atoms): 22 s on one H200.", "HSE06 electron–phonon couplings with the band edges in our DFT code (190 atoms): 105 s on one H100.", "DD-r²SCAN in our DFT code: both charges' relaxations, the points of both curves, and the searches for lower electronic states (190 atoms): 185 s on one H100.", "DD-r²SCAN relaxation of the perfect supercell, and band edges in the primitive cell, in our DFT code (190 atoms): 14 s on one H200.", "HISS in our DFT code: both charges' relaxations, the points of both curves, and the searches for lower electronic states (190 atoms): 174 s on one H100.", "HISS relaxation of the perfect supercell, and band edges in the primitive cell, in our DFT code (190 atoms): 28 s on one H200.", "r²SCAN in our DFT code: both charges' relaxations, the points of both curves, and the searches for lower electronic states (190 atoms): 601 s on 32 vCPUs (AMD EPYC 9755).", "r²SCAN relaxation of the perfect supercell, and band edges in the primitive cell, in our DFT code (190 atoms): 12 s on 32 vCPUs (AMD EPYC)."]}